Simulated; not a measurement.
{"formula": "ZrRhIrGa", "space_group": "I-4m2", "property": "relaxed structure and formation energy", "method": {"name": "r²SCAN", "program": "our DFT code", "known_error": "On alloys and other crystals with few anions or none in our tests, it missed measured formation enthalpies by 0.05 eV per atom and volumes by 1.5% on average. Its competing phases and elements may have used any of our builds. Put on one zero, their energies agreed within 0.13 meV per atom in nine of ten, but about one magnetic run in fifty ended in another state."}, "notes": ["A learned potential took the relaxation's first steps, and DFT finished it. No distortion of lower symmetry was looked for, except any that an order of spins or orbitals brings, so the crystal may be unstable against one.", "The values with spin–orbit coupling rest on a further run, with no atom moved. All the others leave it out. In our tests on six compounds, our DFT code and VASP differed by 0.01 eV per atom on average in the coupling's effect on the formation energy.", "The hull is built from a list of measured and predicted phases of these elements, in the same method. Most of those were relaxed by a learned potential and then loosely by DFT, which in a few left the potential's cell as it was.", "In our tests the cohesive energies of 22 transition metals missed by 0.4 eV per atom on average, and a compound carries its elements' errors in proportion.", "The states at the Fermi level are averaged over about 0.1 eV.", "The formation energy is relative to ω-Zr (lower in r²SCAN than its usual form), fcc Rh, fcc Ir and α-Ga.", "Our list of phases has no other structure of this formula, so none was compared."], "values": {"formation_energy_eV_per_atom": -0.9, "energy_above_hull_meV_per_atom": 0, "cohesive_energy_eV_per_atom": 6.17, "band_gap_eV": 0.0, "states_at_fermi_level_per_eV_per_atom": 0.23, "unenhanced_sommerfeld_coefficient_mJ_per_K2_per_mol_of_atoms": 0.55, "density_g_per_cm3": 12.09, "volume_Å3_per_atom": 15.66, "magnetic_order": "none", "formation_energy_with_spin_orbit_eV_per_atom": -0.888, "band_gap_with_spin_orbit_eV": 0.0, "states_at_fermi_level_with_spin_orbit_per_eV_per_atom": 0.24, "dimensions_of_bonding": 3, "is_polar": false, "nearest_neighbours_Å": {"Rh–Ga": 2.75, "Zr–Ir": 2.75, "Zr–Rh": 2.75}, "neighbours": {"Zr": "4 Rh at 2.75 Å, 4 Ir at 2.75 Å and 4 Ga at 2.98 Å [cuboctahedron]", "Rh": "4 Zr at 2.75 Å, 4 Ga at 2.75 Å and 4 Ir at 2.98 Å [cuboctahedron]", "Ir": "4 Zr at 2.75 Å, 4 Ga at 2.75 Å and 4 Rh at 2.98 Å [cuboctahedron]", "Ga": "4 Rh at 2.75 Å, 4 Ir at 2.75 Å and 4 Zr at 2.98 Å [cuboctahedron]"}, "lowest_mixture_of_other_formulas": [{"formula": "Rh2ZrGa", "space_group": "I4/mmm", "share_of_atoms": 0.429, "formation_energy_eV_per_atom": -0.945, "structure_is_from": "OQMD"}, {"formula": "Zr2Ir5Ga", "space_group": "Pbam", "share_of_atoms": 0.286, "formation_energy_eV_per_atom": -0.852, "structure_is_by_analogy": true}, {"formula": "ZrIrGa", "space_group": "P-62m", "share_of_atoms": 0.214, "formation_energy_eV_per_atom": -0.932, "structure_is_by_analogy": true}, {"formula": "RhGa", "space_group": "Pm-3m", "share_of_atoms": 0.071, "formation_energy_eV_per_atom": -0.727, "structure_is_from": "the Materials Project"}], "energy_above_that_mixture_meV_per_atom": 0}, "structure": {"cell": {"a": 4.218, "c": 7.045}, "sites": [["Zr", "2a", 0, 0, 0], ["Rh", "2c", 0, 0.5, 0.25], ["Ir", "2d", 0, 0.5, 0.75], ["Ga", "2b", 0, 0, 0.5]], "relaxed_in": "r²SCAN", "before_relaxation": {"source": "a calculated one from the Open Quantum Materials Database", "space_group": "I-4m2", "cell": {"a": 4.243, "c": 7.135}, "sites": [["Zr", "2a", 0, 0, 0], ["Rh", "2c", 0, 0.5, 0.25], ["Ir", "2d", 0, 0.5, 0.75], ["Ga", "2b", 0, 0, 0.5]]}}, "notes_on_the_results": {"notes": ["The relaxed crystal is itself among the listed phases, one from Alexandria.", "No lower state came from starting with parallel spins."]}, "run_times": {"relaxation_and_ground_state": ["The learned potential PET-MAD, first guess at the structure, which DFT may not use (4 atoms): 16 s on 4 vCPUs (AMD EPYC).", "Our DFT code, r²SCAN single point, 4 runs (4 atoms): from 7 s (600 k-points, light settings) to 12 s (600 k-points, spin-polarised, light settings) on 4 vCPUs (AMD EPYC), summing to 38 s.", "Our DFT code, r²SCAN relaxation (4 atoms, 600 k-points, 5 steps): 13 s on 4 vCPUs (AMD EPYC).", "Our DFT code, r²SCAN relaxation (4 atoms, 3,456 k-points, 4 steps): 12 s on 16 vCPUs (AMD EPYC).", "Our DFT code, r²SCAN single point with band energies (4 atoms, 800 k-points, bands at 301 k-points): 20 s on 4 vCPUs (AMD EPYC).", "Our DFT code, r²SCAN single point with density of states (4 atoms, 14×14×14 k-mesh): 21 s on 4 vCPUs (AMD EPYC).", "Our DFT code, r²SCAN+SOC single point with density of states (4 atoms, 14×14×14 k-mesh): 20 s on 16 vCPUs (AMD EPYC).", "Together these used 16 vCPU-minutes."]}}